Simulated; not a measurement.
{"formula": "CaPt2InSi", "space_group": "P4/nmm", "property": "plasma frequency and Fermi velocity", "method": {"name": "r²SCAN", "program": "The DFT code and BoltzTraP2 26.3.1", "known_error": "In our tests on 28 metals, its plasma frequencies missed the measured ones by 13% in the median and were mostly too high, most of all in the magnets Fe and FeSn, at 1.7 and 2.6 times the measured."}, "notes": ["BoltzTraP2 interpolated the bands from 1672 irreducible k-points. The sums over the Fermi surface are at 300 K, without spin–orbit coupling. The plasma frequency is Drude's, unscreened. All electrons are taken to have one mean free path λ, which isn't calculated. Correlations that make electrons heavier are left out."], "values": {"plasma_frequency_eV": 5.07, "rms_fermi_velocity_1e5_m_per_s": 6.28, "resistivity_times_mean_free_path_1e-16_ohm_m2": 12.8, "lowest_plasma_frequency_eV": 4.13, "highest_plasma_frequency_eV": 5.48, "resistivity_times_mean_free_path_along_best_axis_1e-16_ohm_m2": 10.8, "resistivity_times_mean_free_path_along_worst_axis_1e-16_ohm_m2": 20.0}, "structure": {"origin_choice": 2, "cell": {"a": 4.282, "c": 10.632}, "sites": [["Ca", "2c", 0.25, 0.25, 0.2347], ["Pt", "2a", 0.75, 0.25, 0], ["Pt", "2c", 0.25, 0.25, 0.668], ["In", "2b", 0.75, 0.25, 0.5], ["Si", "2c", 0.25, 0.25, 0.8861]], "relaxed_in": "r²SCAN", "starting_structure": "a calculated one from the Open Quantum Materials Database"}, "ground_state": {"method": "r²SCAN", "program": "dft", "energy_above_hull_meV_per_atom": 0, "magnetic_order": "none"}, "notes_on_the_results": {"notes": ["The plasma frequency is 5.48 eV in the ab plane and 4.13 along c, with a root mean square of 5.07. On their own k-mesh, these sums have 0.49 states per eV and atom at the Fermi level.", "The resistivity times λ is 10.8 × 10⁻¹⁶ Ω m² in the ab plane and 20.0 along c, with a harmonic mean of 12.8."]}, "run_times": {"this_property": ["r²SCAN single point with band energies (10 atoms, 256 k-points, bands at 50 k-points): 20 s on 4 vCPUs (AMD EPYC).", "r²SCAN single point with band energies, 9 runs (10 atoms, 256 k-points): from 9 s (bands at 115 k-points) to 21 s (bands at 836 k-points) on 16 vCPUs (AMD EPYC), summing to 2.3 min.", "BoltzTraP2, band interpolation and Boltzmann transport, 5 runs (10 atoms, 8 bands): from 6 s (50 irreducible k-points) to 22 s (1,672 irreducible k-points) on 4 vCPUs (Intel Xeon), summing to 52 s.", "Together these used 42 vCPU-minutes."]}}